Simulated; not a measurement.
{"material": "amorphous SiO₂/largely crystalline HfO₂ with an oxide layer of 75% Tc and 25% Be", "family": "dipole layers between amorphous silica and largely crystalline hafnia", "design": {"dopant": "Be", "codopant": "Tc", "share": 75}, "added_cations_1e14_per_cm2": {"Be": 1.81, "Tc": 5.44}, "method": "Learned potentials made this structure. NEP89 quenched the two films, and PET-MAD relaxed them, and then, with every mass set to 25 u, melted the middle of the stack at 5000 K, held it at 3200 K for 4.5 ps, cooled it to 1400 K in 9 ps and then to 100 K, and relaxed it. r²SCAN at 500 eV (PAW, Γ point, dipole correction) then relaxed it for up to 12 steps, towards 0.12 eV/Å. Atoms tagged 0 stayed where the potentials put them, and those tagged 2 moved as one body. The undoped stacks' and crystalline oxides' values were calculated beforehand in the DFT code, with the same PAW files. A threshold shift is the vacuum step of a blank, which is the same stack with a layer of HfO₂, less this stack's. In trials with Tc alone, no chain of bonds joined the silica to the hafnia in 8 of 11 cells. The shift of such a cell is that of two separate faces with the oxide between them, and not of a bonded gate stack.", "check_against_measurements": "This method missed its check: for six elements, differences between mean shifts were 0.32 V off, where 0.25 was allowed and predicting no change gives 0.44. That supports a large change's direction, and not its size. The other quantities are unchecked. No measured shift was compared for Be. No measured shift was compared for Tc.", "limits": "There is no silicon channel, gate metal or fixed charge, and the layer was put at the interface by hand. The potentials have no explicit long-range electrostatics. PET-MAD's energies favour large dipoles more than r²SCAN's do, so it probably exaggerates differences between layers. The slab's free faces can set its gap. The melt's height is fixed by an assumed volume for each oxide, which the added thickness mostly repeats.", "note": "This is one small glass. Its step scatters from glass to glass by 0.6 to 1.2 V, depending on the layer, so only the mean of many is a prediction. A state's shares are as the DFT code divides it among the atoms, and another division would give other shares.", "zero_of_the_shifts": "The blank only adds HfO₂ to HfO₂, which should shift nothing, yet its vacuum step lies 0.26 ± 0.05 V from that of the stack with no layer, for an unknown cause. So the zero of these shifts is unsure by about that much, and those from the blank were mostly more negative than the measured ones.", "r2SCAN": {"vacuum_step_hafnia_less_silica_eV": -1.395, "slab_gap_eV": 0.277, "highest_filled_state_shares": {"Si": 0.0, "O": 0.96, "Hf": 0.04, "Tc": 0.0, "Be": 0.0}, "lowest_empty_state_shares": {"Si": 0.01, "O": 0.49, "Hf": 0.01, "Tc": 0.49, "Be": 0.0}, "threshold_shift_V": 0.147, "largest_force_left_eV_per_angstrom": 0.112, "dopants": {"Be": {"effective_coordination_number": 2.83, "oxygen_bond_angstrom": 1.538, "share_of_its_oxygens_on_Si": 0.5, "share_of_its_oxygens_on_Hf": 0.5}, "Tc": {"effective_coordination_number": 4.03, "oxygen_bond_angstrom": 1.739, "share_of_its_oxygens_on_Si": 0.12, "share_of_its_oxygens_on_Hf": 0.5}}, "Si_O_Si_bridges": 43, "oxygens_on_one_Si": 10, "O_O_bonds": 0}, "structure_from_the_learned_potentials": {"cell_angstrom": [10.5, 10.5, 31.0], "elements": "Si O O O O O O Si O Si O O Si O Si Si O O O O O O O Si O Si Si Si O Si O O Si O Si O O O Si Si O O O O O O Si Si O O O O O O Si Si O O O O O Si Si O O O O Si O Si O Si Hf O O Hf O O Hf Hf Hf O O Hf O O Hf O O O O O O Hf Hf O O Hf O O O O O O O O Hf O O Hf O O Hf Hf O O Hf O O O O O O Hf O Hf O O O Hf O O O Hf Hf Hf Hf O O O O O Hf Hf O O Tc Tc O O O O Tc O Tc O O O O O Be O O O O O O O O Be Tc O O O Tc", "tags": "1110101010101110100110010101011000111110100101100001110011010011010000012111122211122211212122121112111211122212212212112221211112122121212122221111111111111111111111111111111", "positions_angstrom": [[6.403, 4.384, 11.936], [2.464, 9.963, 11.293], [3.527, 6.241, 17.579], [4.388, 4.452, 6.099], [4.392, 6.509, 9.933], [7.135, 4.186, 6.032], [5.247, 0.311, 18.038], [8.097, 5.47, 6.408], [6.102, 2.803, 12.101], [2.338, 1.19, 5.844], [6.346, 1.455, 9.814], [5.652, 2.505, 7.477], [5.658, 7.454, 9.654], [7.123, 6.769, 9.724], [7.121, 8.295, 14.791], [0.326, 8.301, 8.469], [8.336, 8.559, 11.705], [5.387, 7.601, 8.077], [7.51, 8.94, 7.01], [6.989, 0.25, 11.998], [3.989, 4.877, 15.155], [2.685, 3.723, 7.812], [7.8, 0.941, 7.601], [1.516, 3.473, 11.161], [9.202, 10.196, 5.455], [5.995, 1.371, 11.398], [0.176, 9.542, 5.786], [8.481, 9.523, 19.219], [9.549, 5.746, 5.707], [3.05, 0.965, 11.091], [9.566, 6.21, 11.27], [5.148, 8.707, 5.815], [6.307, 1.23, 8.248], [0.181, 9.492, 7.4], [1.906, 8.458, 11.048], [5.01, 5.277, 12.025], [9.577, 8.24, 9.473], [0.368, 4.069, 12.077], [7.315, 5.268, 9.154], [5.132, 10.328, 6.071], [6.914, 6.777, 15.269], [1.743, 5.409, 5.871], [5.978, 4.854, 8.313], [3.272, 1.503, 9.548], [0.517, 6.892, 7.678], [0.442, 8.37, 11.754], [3.682, 5.881, 11.225], [0.481, 6.482, 6.104], [0.49, 7.967, 5.319], [2.345, 2.781, 5.386], [3.814, 0.568, 5.526], [5.815, 8.689, 10.722], [1.666, 8.378, 9.425], [2.692, 4.634, 10.979], [2.765, 4.144, 6.241], [6.256, 7.944, 6.746], [7.262, 4.4, 10.524], [7.356, 2.434, 19.971], [8.501, 5.274, 7.983], [4.522, 0.833, 11.708], [6.557, 0.323, 5.408], [7.849, 10.387, 6.339], [6.868, 9.134, 11.913], [2.808, 7.224, 11.706], [1.267, 0.123, 5.214], [1.152, 2.92, 9.629], [5.297, 0.058, 7.697], [2.272, 2.344, 8.557], [1.971, 1.234, 7.427], [5.749, 4.013, 6.923], [7.004, 6.656, 6.128], [9.57, 7.773, 11.048], [9.971, 2.24, 25.351], [1.873, 0.444, 22.042], [1.373, 4.499, 16.606], [1.28, 5.848, 21.506], [9.778, 2.49, 21.035], [3.573, 3.989, 25.777], [2.131, 7.488, 24.256], [4.722, 5.737, 25.344], [7.801, 5.674, 21.112], [9.228, 8.111, 19.335], [7.236, 4.048, 16.463], [9.969, 5.739, 25.359], [5.971, 5.738, 23.759], [6.013, 0.487, 25.725], [3.681, 1.811, 19.126], [2.917, 5.629, 20.386], [8.821, 7.49, 25.786], [2.046, 7.59, 22.132], [8.825, 0.496, 25.786], [1.927, 2.69, 19.75], [8.822, 3.988, 25.781], [4.72, 9.235, 25.349], [9.829, 6.356, 18.595], [0.721, 9.233, 23.774], [4.362, 7.521, 15.239], [8.098, 5.229, 14.933], [10.19, 2.703, 17.724], [0.764, 3.991, 25.724], [3.021, 9.185, 17.014], [6.585, 1.788, 14.909], [2.451, 2.324, 17.459], [3.249, 9.236, 23.962], [7.231, 7.406, 21.968], [4.953, 3.134, 18.256], [10.344, 7.387, 15.298], [8.5, 2.24, 23.962], [0.765, 0.489, 25.724], [7.386, 7.49, 24.252], [9.826, 6.017, 20.953], [3.573, 7.487, 25.776], [9.972, 9.239, 25.361], [6.766, 3.727, 18.497], [8.499, 9.242, 23.975], [3.245, 5.738, 23.96], [1.059, 2.249, 21.578], [0.728, 2.238, 23.768], [7.265, 4.021, 22.112], [7.121, 0.474, 22.092], [0.719, 5.742, 23.772], [3.252, 2.236, 23.967], [6.014, 3.994, 25.724], [6.238, 2.244, 21.675], [3.574, 0.486, 25.78], [2.869, 9.346, 21.216], [1.119, 1.536, 14.853], [4.522, 2.374, 20.82], [1.768, 4.02, 22.179], [7.387, 0.49, 24.258], [0.7, 10.435, 17.862], [8.498, 5.741, 23.971], [6.013, 7.484, 25.72], [4.376, 6.436, 19.519], [7.384, 3.991, 24.252], [6.098, 9.183, 21.624], [4.72, 2.238, 25.356], [0.761, 4.925, 19.056], [5.974, 2.244, 23.774], [1.894, 8.171, 19.611], [0.763, 7.49, 25.734], [5.974, 9.234, 23.767], [2.135, 3.987, 24.251], [2.136, 0.486, 24.253], [9.057, 0.762, 15.629], [4.522, 10.326, 21.671], [6.17, 9.424, 17.676], [7.883, 2.225, 15.846], [8.011, 9.617, 17.601], [0.67, 7.768, 17.352], [9.177, 0.302, 19.788], [4.577, 7.993, 20.732], [10.485, 0.346, 14.588], [9.782, 5.974, 13.967], [3.385, 6.295, 15.796], [5.537, 7.883, 18.08], [7.557, 1.905, 17.539], [6.404, 8.608, 13.38], [2.874, 10.397, 19.401], [6.898, 9.409, 19.721], [10.091, 5.34, 12.388], [8.256, 5.224, 19.062], [5.971, 5.305, 19.883], [0.766, 9.303, 14.936], [7.307, 4.803, 13.201], [9.035, 3.27, 14.986], [1.814, 6.683, 15.106], [9.342, 6.19, 16.604], [6.268, 9.307, 15.858], [8.787, 1.713, 20.209], [1.175, 3.469, 17.937], [8.725, 8.572, 14.864], [2.171, 2.109, 11.837], [10.043, 0.43, 12.988], [1.718, 9.117, 18.077]]}, "structure_after_r2SCAN": {"cell_angstrom": [10.5, 10.5, 31.0], "elements": "Si O O O O O O Si O Si O O Si O Si Si O O O O O O O Si O Si Si Si O Si O O Si O Si O O O Si Si O O O O O O Si Si O O O O O O Si Si O O O O O Si Si O O O O Si O Si O Si Hf O O Hf O O Hf Hf Hf O O Hf O O Hf O O O O O O Hf Hf O O Hf O O O O O O O O Hf O O Hf O O Hf Hf O O Hf O O O O O O Hf O Hf O O O Hf O O O Hf Hf Hf Hf O O O O O Hf Hf O O Tc Tc O O O O Tc O Tc O O O O O Be O O O O O O O O Be Tc O O O Tc", "tags": "1110101010101110100110010101011000111110100101100001110011010011010000012111122211122211212122121112111211122212212212112221211112122121212122221111111111111111111111111111111", "positions_angstrom": [[6.346, 4.31, 11.844], [2.386, 9.947, 11.321], [3.509, 5.929, 17.295], [4.388, 4.452, 6.099], [4.33, 6.492, 9.889], [7.135, 4.186, 6.032], [5.152, 0.015, 17.852], [8.097, 5.47, 6.408], [6.051, 2.74, 12.084], [2.338, 1.19, 5.844], [6.326, 1.395, 9.824], [5.652, 2.505, 7.477], [5.623, 7.408, 9.634], [7.075, 6.706, 9.773], [7.114, 8.082, 14.624], [0.326, 8.301, 8.469], [8.325, 8.518, 11.675], [5.387, 7.601, 8.077], [7.51, 8.94, 7.01], [6.941, 0.178, 12.016], [3.868, 4.577, 14.838], [2.685, 3.723, 7.812], [7.8, 0.941, 7.601], [1.472, 3.428, 11.122], [9.202, 10.196, 5.455], [5.955, 1.302, 11.392], [0.176, 9.542, 5.786], [8.473, 9.248, 18.998], [9.549, 5.746, 5.707], [3.015, 0.932, 11.083], [9.504, 6.151, 11.154], [5.148, 8.707, 5.815], [6.307, 1.23, 8.248], [0.181, 9.492, 7.4], [1.882, 8.423, 11.048], [4.961, 5.203, 11.933], [9.561, 8.25, 9.451], [0.283, 3.978, 12.009], [7.321, 5.234, 9.145], [5.132, 10.328, 6.071], [6.887, 6.609, 15.195], [1.743, 5.409, 5.871], [5.978, 4.854, 8.313], [3.263, 1.498, 9.56], [0.517, 6.892, 7.678], [0.416, 8.261, 11.746], [3.631, 5.844, 11.173], [0.481, 6.482, 6.104], [0.49, 7.967, 5.319], [2.345, 2.781, 5.386], [3.814, 0.568, 5.526], [5.782, 8.67, 10.666], [1.657, 8.367, 9.433], [2.615, 4.618, 10.951], [2.765, 4.144, 6.241], [6.256, 7.944, 6.746], [7.251, 4.302, 10.473], [7.264, 2.088, 19.675], [8.501, 5.274, 7.983], [4.481, 0.766, 11.711], [6.557, 0.323, 5.408], [7.849, 10.387, 6.339], [6.843, 9.07, 11.841], [2.799, 7.196, 11.699], [1.267, 0.123, 5.214], [1.117, 2.876, 9.602], [5.297, 0.058, 7.697], [2.272, 2.344, 8.557], [1.971, 1.234, 7.427], [5.749, 4.013, 6.923], [7.004, 6.656, 6.128], [9.543, 7.723, 10.993], [9.886, 1.929, 25.042], [1.78, 0.14, 21.72], [1.298, 4.218, 16.259], [1.204, 5.534, 21.258], [9.679, 2.267, 20.755], [3.488, 3.678, 25.469], [2.046, 7.176, 23.947], [4.636, 5.426, 25.035], [7.723, 5.368, 20.863], [9.18, 7.831, 19.099], [7.232, 3.768, 16.251], [9.884, 5.428, 25.051], [5.886, 5.427, 23.45], [5.928, 0.176, 25.416], [3.585, 1.58, 18.867], [2.848, 5.34, 20.118], [8.736, 7.179, 25.478], [1.979, 7.285, 21.832], [8.74, 0.185, 25.477], [1.807, 2.384, 19.435], [8.737, 3.677, 25.472], [4.635, 8.924, 25.041], [9.769, 6.053, 18.388], [0.636, 8.922, 23.466], [4.362, 7.211, 14.972], [8.077, 5.055, 14.807], [10.111, 2.443, 17.372], [0.679, 3.68, 25.415], [2.989, 8.913, 16.726], [6.642, 1.521, 14.582], [2.385, 2.047, 17.138], [3.164, 8.925, 23.653], [7.158, 7.115, 21.659], [4.87, 2.891, 18.0], [10.324, 7.197, 15.107], [8.415, 1.929, 23.653], [0.68, 0.178, 25.416], [7.301, 7.178, 23.944], [9.769, 5.73, 20.655], [3.488, 7.176, 25.468], [9.887, 8.928, 25.053], [6.697, 3.432, 18.267], [8.414, 8.93, 23.666], [3.16, 5.427, 23.652], [0.95, 1.951, 21.293], [0.642, 1.927, 23.46], [7.168, 3.694, 21.801], [7.043, 0.163, 21.774], [0.634, 5.431, 23.464], [3.167, 1.925, 23.659], [5.929, 3.683, 25.416], [6.129, 1.929, 21.395], [3.488, 0.174, 25.472], [2.774, 9.048, 20.945], [1.215, 1.328, 14.558], [4.409, 2.111, 20.557], [1.7, 3.698, 21.868], [7.302, 0.179, 23.949], [0.68, 10.219, 17.527], [8.413, 5.43, 23.663], [5.928, 7.173, 25.412], [4.305, 6.122, 19.268], [7.299, 3.68, 23.944], [6.007, 8.888, 21.36], [4.635, 1.926, 25.048], [0.713, 4.63, 18.727], [5.889, 1.933, 23.465], [1.814, 7.925, 19.33], [0.678, 7.179, 25.425], [5.889, 8.922, 23.459], [2.05, 3.676, 23.943], [2.051, 0.175, 23.945], [9.138, 0.564, 15.404], [4.443, 10.048, 21.35], [6.157, 9.2, 17.473], [7.891, 1.981, 15.567], [7.999, 9.387, 17.39], [0.636, 7.548, 17.125], [9.149, 0.028, 19.576], [4.507, 7.702, 20.437], [10.552, 0.168, 14.315], [9.731, 5.816, 13.807], [3.35, 6.012, 15.518], [5.436, 7.702, 17.829], [7.406, 1.596, 17.197], [6.354, 8.43, 13.262], [2.798, 10.125, 19.098], [6.856, 9.13, 19.424], [10.004, 5.247, 12.25], [8.197, 4.921, 18.798], [5.928, 5.027, 19.619], [0.769, 9.111, 14.67], [7.247, 4.771, 13.091], [8.942, 3.08, 14.67], [1.779, 6.478, 14.881], [9.313, 5.97, 16.39], [6.26, 9.13, 15.694], [8.701, 1.434, 19.98], [1.11, 3.191, 17.588], [8.698, 8.401, 14.714], [2.146, 2.088, 11.829], [10.083, 0.272, 12.73], [1.698, 8.909, 17.808]]}, "run_times": ["melt and quench of 2 cells with the learned potential PET-MAD, 64 runs (175 atoms): 2,237 to 7,540 s each on 4 vCPUs (AMD EPYC, Intel Xeon).", "r²SCAN relaxation, 126 runs (175 atoms): 213 to 1,659 s each on 16 vCPUs (AMD EPYC, Intel Xeon).", "HSE06 single point, 3 runs (175 atoms): 982 to 1,616 s each on 16 vCPUs (AMD EPYC, Intel Xeon)."]}